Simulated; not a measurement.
{"formula": "PdPtZn2", "space_group": "P4/mmm", "property": "Bader charges", "method": {"name": "r²SCAN, with Bader's analysis of the density", "program": "our DFT code", "known_error": "In our tests on over 100 crystals, our DFT code's and VASP's mean charges of an element differed by 0.01 e in the median, and by about 0.3 e at most, in perchlorates, where our DFT code's match a calculation with all the electrons."}, "notes": ["A Bader charge is not an oxidation state: in a salt it's usually smaller, and in an alloy it also counts how the atoms share the space.", "Our own script averages the atoms' charges, and gives any maximum of the density on a bond between two like atoms of a non-metal or metalloid to those atoms.", "Electrons between the atoms, as in an electride, count as an atom's unless the density has a maximum there.", "The values leave out spin–orbit coupling."], "caution": "The crystal's structure or ground state is in some doubt; see the notes after the results.", "structure": {"cell": {"a": 4.059, "c": 3.406}, "sites": [["Pd", "1a", 0, 0, 0], ["Pt", "1c", 0.5, 0.5, 0], ["Zn", "2e", 0, 0.5, 0.5]], "relaxed_in": "r²SCAN", "starting_structure": "a calculated one from the Alexandria database"}, "values": {"mean_charges_e": {"Pd": -0.37, "Pt": -0.79, "Zn": 0.58}, "mean_basin_volumes_Å3": {"Pd": 16.1, "Pt": 18.8, "Zn": 10.6}}, "ground_state": {"method": "r²SCAN", "program": "our DFT code", "energy_above_hull_meV_per_atom": 7, "magnetic_order": "none"}, "notes_on_the_results": {"notes": ["The remaining notes are on the crystal's structure and ground state.", "The crystal lies 7 meV per atom above another structure of this formula, one from our own calculations in space group I4/mmm."]}, "run_times": {"this_property": ["Our DFT code, r²SCAN single point with Bader charges (4 atoms, 3,584 k-points): 20 s on 4 vCPUs (AMD EPYC)."]}}